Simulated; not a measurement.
{"formula": "CsKHfO3", "space_group": "Cmcm", "property": "spin–orbit splittings at the band edges", "method": {"name": "r²SCAN with spin–orbit coupling", "program": "dft", "known_error": "In our tests on 11 semiconductors with no atom heavier than tellurium, r²SCAN's split-off energies were typically 5% under the measured ones (in Carrier and Wei, arXiv:cond-mat/0403409), while its gaps are usually too narrow, and its spin splittings have had only one test against measurement (Sakano et al., arXiv:1205.3005)."}, "notes": ["The bands, and so the gap, were made self-consistent with spin–orbit coupling, with no atom moved.", "The crystal has an inversion, which with time reversal keeps every level twofold, so no band's spins are split.", "Coordinates of k are in the reciprocal axes of the conventional cell.", "The remaining notes are on the crystal's structure and ground state.", "The gap in r²SCAN is typically 20 to 30% too narrow, by our tests."], "structure": {"cell": {"a": 6.488, "b": 12.452, "c": 5.928}, "sites": [["Cs", "4c", 0, 0.2387, 0.25], ["K", "4c", 0, 0.9172, 0.25], ["Hf", "4c", 0, 0.5498, 0.25], ["O", "4c", 0, 0.7033, 0.25], ["O", "8e", 0.2971, 0, 0]], "relaxed_in": "r²SCAN", "starting_structure": "a calculated one, made by putting other elements into a structure from the Materials Project or the Crystallography Open Database and relaxing it with the learned potential PET-OMat"}, "values": {"r²SCAN_gap_without_the_coupling_eV": 4.29, "r²SCAN_gap_with_the_coupling_eV": 4.29, "valence_top_at": "zone-boundary point k = (0, 1, 0)", "conduction_bottom_at": "Γ", "valence_spin_splitting_meV": 0, "valence_spin_splitting_coefficient_α_eV_Å": 0, "conduction_spin_splitting_meV": 0, "conduction_spin_splitting_coefficient_α_eV_Å": 0}, "ground_state": {"method": "r²SCAN", "program": "dft", "energy_above_hull_meV_per_atom": 0, "magnetic_order": "none"}, "notes_on_the_results": {"notes": ["Without the coupling, neither edge is a threefold level that lies clear of the other bands, so no split-off energy is given."]}, "run_times": {"this_property": ["r²SCAN+SOC single point with band energies (12 atoms, 48 k-points, with a search for the band edges over many further k-points): 12 s on 16 vCPUs (Intel Xeon)."]}}